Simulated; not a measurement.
{"formula": "La4FeOS6", "space_group": "Cm", "property": "phonon spectrum", "method": {"name": "harmonic phonons by finite displacements in r²SCAN", "program": "The DFT code for the forces and phonopy 4.13 for the interpolation, with our own scripts for the force constants and sums", "known_error": "In our tests of r²SCAN on magnetic insulators, mostly with a U, the highest optical frequency at Γ, without any longitudinal shift, was typically 1% from the measured one and at worst 35% (17 crystals), and the entropy, which lacks the spins' part, up to 22% too low (4)."}, "notes": ["The force constants are from frozen waves at 6 distinct wavevectors, on a superlattice that is at least 14 Å across.", "The LO–TO splitting is from Born charges and ε∞ found by perturbation theory with PBEsol+U, on the crystal as relaxed in PBEsol+U, with a U of 3.5 eV on Fe, so the longitudinal modes and the highest frequency are less sure than the rest.", "The optical frequencies at Γ are without the shift of the longitudinal modes.", "The sums over the modes are given whether or not the crystal survives to each temperature, and leave out anharmonicity, thermal expansion and the spins' part.", "An instability between the calculated wavevectors could be missed, as could a weak one to a uniform strain.", "The Debye temperature is that of a Debye spectrum with the same mean frequency, and can lie far from the usual one, which rests on the sound waves.", "The dispersion's lines are in the reciprocal axes of the conventional cell, and run from Γ up to the wave that doubles the primitive cell. A point with * is interpolated, which is least sure for the lowest branches, and can make a real mode imaginary. At ζ = 0 the longitudinal modes have their shift for that direction.", "Wavevectors q are in the reciprocal axes of the conventional cell.", "The remaining notes are on the crystal's structure and ground state.", "r²SCAN can choose the wrong magnetic order, or give one to a crystal that really has none."], "caution": "The crystal's structure or ground state is in some doubt; see the notes after the results.", "structure": {"cell": {"a": 16.492, "b": 9.458, "c": 7.016, "beta": 90.97}, "sites": [["La", "2a", 0, 0, 0], ["La", "2a", 0.1359, 0, 0.4695], ["La", "2a", 0.4616, 0, 0.9712], ["La", "2a", 0.6015, 0, 0.508], ["La", "4b", 0.2023, 0.2023, 0.0076], ["La", "4b", 0.3981, 0.2065, 0.5015], ["Fe", "2a", 0.794, 0, 0.2686], ["Fe", "2a", 0.799, 0, 0.9167], ["O", "2a", 0.1337, 0, 0.1265], ["O", "2a", 0.466, 0, 0.6257], ["S", "2a", 0.2701, 0, 0.7287], ["S", "2a", 0.329, 0, 0.2287], ["S", "2a", 0.6667, 0, 0.9134], ["S", "2a", 0.9238, 0, 0.3778], ["S", "4b", 0.0322, 0.298, 0.2272], ["S", "4b", 0.0666, 0.2015, 0.7233], ["S", "4b", 0.2332, 0.3055, 0.3955], ["S", "4b", 0.3675, 0.3001, 0.896]], "relaxed_in": "r²SCAN", "starting_structure": "a guess, made by putting other elements into another crystal's structure, and relaxing or resizing it with learned potentials"}, "values": {"has_imaginary_modes": false, "highest_frequency_cm-1": 416, "optical_frequencies_at_gamma_cm-1": [38, 40, 55, 65, 70, 70, 70, 75, 77, 79, 83, 84, 89, 89, 99, 101, 110, 111, 122, 127, 134, 137, 139, 151, 157, 157, 171, 171, 172, 173, 174, 176, 180, 181, 181, 183, 187, 187, 196, 196, 199, 205, 207, 213, 214, 215, 223, 225, 229, 231, 242, 242, 244, 246, 258, 262, 262, 305, 314, 328, 332, 347, 350, 352, 362, 371, 384, 386, 406], "highest_longitudinal_frequency_at_gamma_cm-1": 412, "frequencies_at_zone_boundary_cm-1": {"q = (1/2, 1/2, 0)": [28, 33, 35, 43, 55, 60, 64, 67, 68, 71, 75, 77, 83, 86, 93, 94, 97, 100, 100, 104, 109, 120, 123, 127, 130, 142, 151, 154, 166, 166, 170, 171, 174, 175, 177, 178, 181, 182, 186, 188, 190, 193, 199, 203, 207, 208, 213, 216, 218, 220, 229, 236, 237, 240, 242, 249, 252, 259, 265, 273, 302, 319, 332, 333, 340, 350, 359, 366, 382, 388, 399, 409], "q = (1/2, 1/2, 1/2)": [29, 33, 38, 43, 61, 62, 63, 68, 69, 73, 76, 84, 88, 90, 96, 96, 100, 100, 104, 105, 107, 113, 118, 124, 128, 131, 136, 154, 165, 170, 172, 173, 174, 176, 177, 178, 182, 184, 188, 191, 194, 197, 198, 202, 203, 209, 211, 215, 216, 220, 223, 226, 233, 235, 238, 242, 248, 259, 274, 280, 305, 320, 331, 337, 347, 358, 361, 371, 376, 386, 389, 406], "q = (1, 0, 0)": [30, 34, 37, 38, 57, 58, 61, 68, 69, 70, 76, 78, 83, 84, 94, 95, 95, 99, 99, 103, 105, 120, 124, 129, 130, 143, 151, 160, 165, 166, 172, 172, 173, 174, 178, 178, 179, 182, 183, 186, 191, 193, 195, 204, 209, 209, 214, 218, 218, 220, 229, 233, 238, 240, 244, 250, 251, 259, 266, 272, 303, 314, 330, 334, 345, 352, 353, 372, 373, 384, 401, 416], "q = (0, 0, 1/2)": [31, 35, 38, 39, 54, 57, 57, 58, 61, 65, 69, 81, 83, 88, 90, 92, 94, 103, 104, 111, 114, 114, 118, 125, 127, 134, 137, 158, 160, 167, 170, 175, 178, 180, 181, 182, 182, 185, 186, 191, 193, 198, 199, 203, 205, 206, 213, 218, 219, 221, 222, 227, 232, 245, 246, 246, 253, 257, 259, 279, 312, 316, 332, 344, 352, 356, 364, 368, 369, 382, 385, 405], "q = (1, 0, 1/2)": [31, 35, 39, 41, 61, 61, 62, 66, 69, 72, 76, 85, 86, 91, 97, 97, 98, 101, 102, 104, 110, 112, 116, 119, 131, 133, 137, 156, 165, 166, 172, 172, 175, 177, 178, 180, 183, 186, 186, 190, 192, 196, 197, 203, 204, 210, 212, 214, 219, 220, 224, 228, 232, 235, 237, 242, 248, 260, 276, 279, 307, 315, 332, 339, 348, 354, 361, 370, 376, 383, 390, 410]}, "dispersion_cm-1": {"(ζ, 0, 0)": {"ζ = 0": [0, 0, 0, 38, 40, 55, 65, 69, 70, 71, 76, 77, 79, 83, 85, 89, 89, 99, 103, 110, 111, 122, 127, 134, 137, 139, 151, 157, 157, 171, 171, 172, 175, 175, 180, 180, 181, 181, 186, 187, 196, 197, 198, 205, 207, 213, 214, 215, 221, 225, 229, 231, 241, 243, 243, 246, 248, 258, 262, 270, 305, 314, 328, 337, 348, 350, 352, 371, 373, 384, 398, 412], "ζ = 1/2*": [20, 21, 39, 40, 46, 57, 61, 68, 68, 70, 73, 77, 83, 85, 86, 92, 93, 98, 103, 107, 108, 122, 124, 132, 135, 141, 150, 158, 162, 168, 170, 173, 173, 176, 177, 180, 180, 182, 186, 188, 189, 194, 198, 204, 207, 212, 212, 220, 221, 223, 227, 235, 235, 241, 244, 249, 249, 261, 263, 271, 304, 314, 329, 334, 347, 352, 352, 372, 372, 385, 399, 414], "ζ = 1": [30, 34, 37, 38, 57, 58, 61, 68, 69, 70, 76, 78, 83, 84, 94, 95, 95, 99, 99, 103, 105, 120, 124, 129, 130, 143, 151, 160, 165, 166, 172, 172, 173, 174, 178, 178, 179, 182, 183, 186, 191, 193, 195, 204, 209, 209, 214, 218, 218, 220, 229, 233, 238, 240, 244, 250, 251, 259, 266, 272, 303, 314, 330, 334, 345, 352, 353, 372, 373, 384, 401, 416]}, "(0, ζ, 0)": {"ζ = 0": [0, 0, 0, 38, 40, 55, 65, 69, 70, 71, 75, 78, 79, 84, 85, 89, 90, 100, 101, 110, 111, 122, 128, 134, 137, 139, 151, 157, 157, 171, 171, 172, 173, 176, 179, 181, 181, 183, 183, 187, 195, 196, 199, 205, 207, 213, 214, 215, 223, 224, 229, 230, 241, 242, 244, 244, 247, 258, 262, 273, 305, 321, 328, 332, 347, 350, 362, 362, 381, 386, 396, 406], "ζ = 1/2*": [31, 36, 37, 45, 53, 56, 62, 66, 67, 72, 75, 81, 82, 85, 87, 95, 97, 99, 101, 105, 112, 118, 124, 128, 130, 143, 148, 154, 165, 166, 169, 173, 175, 176, 176, 179, 181, 182, 182, 185, 191, 194, 199, 203, 206, 210, 212, 214, 218, 226, 228, 230, 238, 241, 244, 246, 252, 259, 264, 274, 302, 320, 331, 333, 340, 350, 360, 366, 381, 392, 396, 409], "ζ = 1": [30, 34, 37, 38, 57, 58, 61, 68, 69, 70, 76, 78, 83, 84, 94, 95, 95, 99, 99, 103, 105, 120, 124, 129, 130, 143, 151, 160, 165, 166, 172, 172, 173, 174, 178, 178, 179, 182, 183, 186, 191, 193, 195, 204, 209, 209, 214, 218, 218, 220, 229, 233, 238, 240, 244, 250, 251, 259, 266, 272, 303, 314, 330, 334, 345, 352, 353, 372, 373, 384, 401, 416]}, "(0, 0, ζ)": {"ζ = 0": [0, 0, 0, 38, 40, 55, 67, 69, 70, 71, 75, 77, 80, 83, 84, 89, 90, 99, 101, 110, 111, 122, 127, 134, 138, 139, 151, 157, 159, 171, 172, 173, 175, 175, 180, 180, 181, 183, 187, 187, 196, 197, 199, 205, 206, 211, 213, 214, 223, 225, 227, 231, 241, 243, 243, 246, 253, 262, 262, 269, 305, 314, 331, 341, 347, 352, 362, 371, 372, 384, 387, 406], "ζ = 1/4*": [21, 24, 39, 41, 53, 57, 61, 62, 66, 68, 69, 73, 79, 81, 85, 89, 90, 102, 103, 112, 113, 125, 126, 128, 134, 138, 143, 158, 158, 169, 171, 171, 176, 177, 179, 182, 183, 185, 187, 188, 197, 198, 198, 204, 204, 207, 214, 215, 221, 224, 225, 231, 232, 244, 245, 246, 255, 260, 261, 273, 308, 315, 331, 344, 351, 352, 362, 370, 370, 383, 386, 405], "ζ = 1/2": [31, 35, 38, 39, 54, 57, 57, 58, 61, 65, 69, 81, 83, 88, 90, 92, 94, 103, 104, 111, 114, 114, 118, 125, 127, 134, 137, 158, 160, 167, 170, 175, 178, 180, 181, 182, 182, 185, 186, 191, 193, 198, 199, 203, 205, 206, 213, 218, 219, 221, 222, 227, 232, 245, 246, 246, 253, 257, 259, 279, 312, 316, 332, 344, 352, 356, 364, 368, 369, 382, 385, 405]}}, "density_of_states": {"bin_width_cm-1": 25, "percent_of_modes": [0, 5, 9, 9, 8, 5, 8, 14, 10, 9, 4, 1, 3, 4, 5, 4, 1]}, "mean_frequency_cm-1": 186, "mean_frequency_by_element_cm-1": {"La": 107, "Fe": 191, "O": 342, "S": 212}, "debye_temperature_of_the_mean_frequency_K": 358, "widest_gap_cm-1": 19, "branch_groups": [{"branches": 60, "range_cm-1": [0, 282], "kinetic_energy_percent": {"S": 52, "La": 40}}, {"branches": 2, "range_cm-1": [301, 321], "kinetic_energy_percent": {"S": 68, "Fe": 24}}, {"branches": 10, "range_cm-1": [328, 416], "kinetic_energy_percent": {"O": 51, "S": 35, "Fe": 13}}], "zero_point_energy_meV_per_atom": 34.7, "vibrational_free_energy_meV_per_atom": {"50 K": 34, "100 K": 30, "200 K": 11, "298 K": -18, "600 K": -150, "1000 K": -384}, "vibrational_entropy_J_per_K_mol_atoms": {"50 K": 4.1, "100 K": 11.5, "200 K": 24.1, "298 K": 32.9, "600 K": 49.6, "1000 K": 62.2}, "isochoric_heat_capacity_J_per_K_mol_atoms": {"50 K": 7.0, "100 K": 14.6, "200 K": 21.0, "298 K": 23.0, "600 K": 24.4, "1000 K": 24.8}, "isochoric_specific_heat_at_298_K_J_per_g_K": 0.336, "mean_on_site_force_constant_N_per_m": {"La": 122, "Fe": 165, "O": 114, "S": 96}, "rms_displacement_along_one_axis_at_298_K_Å": {"La": 0.107, "Fe": 0.112, "O": 0.093, "S": 0.109}, "rms_displacement_along_one_axis_at_0_K_Å": {"La": 0.039, "Fe": 0.049, "O": 0.059, "S": 0.055}, "rms_displacement_by_axis_at_298_K_Å": {"La": {"a": 0.113, "b": 0.109, "c": 0.099}, "Fe": {"a": 0.103, "b": 0.1, "c": 0.129}, "O": {"a": 0.092, "b": 0.092, "c": 0.096}, "S": {"a": 0.108, "b": 0.106, "c": 0.112}}}, "ground_state": {"method": "r²SCAN", "program": "dft", "energy_above_hull_meV_per_atom": 26, "magnetic_order": "antiferromagnetic"}, "notes_on_the_results": {"notes": ["The zone's boundary is listed only where a wave doubles the cell. The softest mode there has 79% of its kinetic energy on La and 19% on S. La moves furthest.", "The forces are those of its calculated antiferromagnetic order at 0 K.", "The remaining notes are on the crystal's structure and ground state.", "The crystal's relaxation began in space group P3m1 with 24 atoms in the primitive cell, and didn't keep that symmetry.", "Without a U, the gap in r²SCAN of a compound with moments on an open d shell can be several times too narrow."]}, "run_times": {"this_property": ["r²SCAN single point, 134 runs (spin-polarised): from 2.7 min (48 atoms, 64 k-points) to 12 min (96 atoms, 32 k-points) on 16 vCPUs (AMD EPYC), summing to 11 h.", "r²SCAN single point, 226 runs (96 atoms, 32 k-points, spin-polarised): 2.6 to 11 min each on 32 vCPUs, summing to 20 h.", "PBEsol+U single point, 3 runs (48 atoms, spin-polarised): from 33 s (16 k-points) to 3.6 min (45 k-points) on 16 vCPUs (AMD EPYC), summing to 4.7 min.", "PBEsol+U search for the lowest filling of the orbitals (48 atoms, 3 k-points, spin-polarised, light settings): 5.0 min on 4 vCPUs (AMD EPYC).", "PBEsol+U relaxation (48 atoms, 16 k-points, spin-polarised, 15 steps): 2.8 min on 16 vCPUs (AMD EPYC).", "PBEsol+U single point with band energies, 3 runs (48 atoms, 45 k-points, spin-polarised): from 2.6 min (bands at 15 k-points) to 4.4 min (bands at 60 k-points) on 16 vCPUs (AMD EPYC), summing to 11 min.", "PBEsol+U DFPT permittivity and Born charges with their ground state (48 atoms, 18 k-points, spin-polarised): 58 min on 32 vCPUs (AMD EPYC).", "phonopy, phonon spectrum and thermal properties from given force constants (24 atoms): 7 s on 4 vCPUs (AMD EPYC).", "phonopy, phonon density of states from given force constants (24 atoms): 4 s on 4 vCPUs (AMD EPYC).", "phonopy, phonon dispersion from given force constants (24 atoms): 1 s on 4 vCPUs (AMD EPYC).", "Together these used 847 vCPU-hours."]}}